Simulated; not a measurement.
{"formula": "Y2S2BrCl", "space_group": "Pmm2", "property": "spin–orbit splittings at the band edges", "method": {"name": "r²SCAN with spin–orbit coupling", "program": "dft", "known_error": "In our tests on 11 semiconductors with no atom heavier than tellurium, r²SCAN's split-off energies were typically 5% under the measured ones (in Carrier and Wei, arXiv:cond-mat/0403409), while its gaps are usually too narrow, and its spin splittings have had only one test against measurement (Sakano et al., arXiv:1205.3005)."}, "notes": ["The bands, and so the gap, were made self-consistent with spin–orbit coupling, with no atom moved.", "The remaining notes are on the crystal's structure and ground state.", "The gap in r²SCAN+rVV10 is typically 20 to 30% too narrow, by our tests."], "caution": "The crystal's structure or ground state is in some doubt; see the notes after the results.", "values": {"r²SCAN_gap_without_the_coupling_eV": 3.27, "r²SCAN_gap_with_the_coupling_eV": 3.25, "valence_top_at": "Γ", "conduction_bottom_at": "Γ", "valence_spin_splitting_meV": 0, "valence_spin_splitting_coefficient_α_eV_Å": "under 0.05", "conduction_spin_splitting_meV": 0, "conduction_spin_splitting_coefficient_α_eV_Å": "under 0.05"}, "structure": {"cell": {"a": 4.03, "b": 5.354, "c": 7.711}, "sites": [["Y", "1a", 0, 0, 0], ["Y", "1d", 0.5, 0.5, 0.2982], ["S", "1b", 0, 0.5, 0.0585], ["S", "1c", 0.5, 0, 0.243], ["Br", "1b", 0, 0.5, 0.5518], ["Cl", "1c", 0.5, 0, 0.7746]], "relaxed_in": "r²SCAN+rVV10", "starting_structure": "a calculated one from the Open Quantum Materials Database"}, "ground_state": {"method": "r²SCAN+rVV10", "program": "dft", "energy_above_hull_meV_per_atom": 7, "magnetic_order": "none"}, "notes_on_the_results": {"notes": ["Without the coupling, neither edge is a threefold level that lies clear of the other bands, so no split-off energy is given.", "Spins at the valence edge: the band's two branches lie within 1 meV of each other. Near Γ they have no splitting that is linear in k, or one with a coefficient under 0.05 eV Å. The fit gives about 0.010, which is too small to be resolved here.", "Spins at the conduction edge: the band's two branches lie within 1 meV of each other. Near Γ they have no splitting that is linear in k, or one with a coefficient under 0.05 eV Å. The fit gives about 0.005, which is too small to be resolved here.", "The remaining notes are on the crystal's structure and ground state.", "The crystal's relaxation moved far from the starting structure."]}, "run_times": {"this_property": ["r²SCAN single point, 2 runs (6 atoms): 5 s (48 k-points) and 9 s (240 k-points) on 4 vCPUs (Intel Xeon).", "r²SCAN single point with band energies, 2 runs (6 atoms, 48 k-points): 8 s (bands at 87 k-points) and 8 s (bands at 4 k-points) on 4 vCPUs (Intel Xeon).", "r²SCAN+SOC single point with band energies (6 atoms, 48 k-points, with a search for the band edges over many further k-points): 37 s on 16 vCPUs (Intel Xeon).", "Together these used 12 vCPU-minutes."]}}